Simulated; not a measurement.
{"series": "Ions by the loss of CO from M(CO)4(thf), in the gas", "what_changes": "the central atom, M", "about": "These values are gathered from the members' own records, and the series may have further members that aren't given here. A pair of members is compared in the methods that have both. The methods disagree on it if two put it in opposite orders, each by more than any stated margin, and it's otherwise too close to tell if one is within that margin. Signs are counted likewise. A percentage is null where the mean size is within the margin. Agreement between methods doesn't show that they're right.", "quantities": [{"quantity": "the threshold at 0 K of dissociative ionisation, in eV", "methods_and_checks": ["A threshold is the least energy that an electron has to bring for the parts at rest, with no barrier or resonance calculated, and a negative one means that the step gives out energy. Single points in PySCF, in a triple-zeta basis with diffuse functions (quadruple zeta for CCSD(T)), on ωB97X-D3(BJ) structures, with a shared spin–orbit shift and, unless the value is vertical, zero-point energy. A member may never have been made. Each ion has the lowest form that any start reached. Other isomers weren't searched for, and may lie lower. The check that follows covers only the members that are marked as within it. On 16 measured thresholds of dissociative ionisation (of halomethanes, three hydrides and three carbonyls), ωB97M-V is off by a mean of 0.25 eV (2.1%), which passes the limit of 3% that was set beforehand, as do its trends."], "members": [{"member": "e⁻ + W(CO)4(thf) → W(CO)3(thf)⁺ + CO + 2 e⁻", "note": "ωB97M-V lies 0.52 eV outside the other functionals' range for this value, so the main value is unsure. In smaller compounds of transition metals where it did so, CCSD(T) usually lay towards the others.", "ωB97M-V": 8.36, "PBE0-D3(BJ)": 8.87, "r²SCAN-D4": 9.03, "B2GP-PLYP-D3(BJ)": 8.93}, {"member": "e⁻ + Ru(CO)4(thf) → Ru(CO)3(thf)⁺ + CO + 2 e⁻", "note": "ωB97M-V lies 0.41 eV outside the other functionals' range for this value, so the main value is unsure. In smaller compounds of transition metals where it did so, CCSD(T) usually lay towards the others.", "ωB97M-V": 7.37, "PBE0-D3(BJ)": 7.78, "r²SCAN-D4": 8.07, "B2GP-PLYP-D3(BJ)": 8.06}], "agreement": {"margin": 0.05, "all methods": {"on_each_member's_sign": {"agree": 2, "disagree": 0}, "on_each_pair's_order": {"agree": 1, "disagree": 0}}, "PBE0-D3(BJ) against ωB97M-V": {"on_each_member's_sign": {"agree": 2, "disagree": 0}, "on_each_pair's_order": {"agree": 1, "disagree": 0}, "mean_difference": 0.46, "mean_absolute_difference_as_percent_of_the_mean_size": 5.8, "mean_absolute_difference_in_changes_between_members_as_percent_of_their_mean_size": 10.1}, "r²SCAN-D4 against ωB97M-V": {"on_each_member's_sign": {"agree": 2, "disagree": 0}, "on_each_pair's_order": {"agree": 1, "disagree": 0}, "mean_difference": 0.685, "mean_absolute_difference_as_percent_of_the_mean_size": 8.7, "mean_absolute_difference_in_changes_between_members_as_percent_of_their_mean_size": 3.0}, "B2GP-PLYP-D3(BJ) against ωB97M-V": {"on_each_member's_sign": {"agree": 2, "disagree": 0}, "on_each_pair's_order": {"agree": 1, "disagree": 0}, "mean_difference": 0.63, "mean_absolute_difference_as_percent_of_the_mean_size": 8.0, "mean_absolute_difference_in_changes_between_members_as_percent_of_their_mean_size": 12.1}}}, {"quantity": "the threshold at 0 K of dissociative attachment, with the electron on what remains, in eV", "methods_and_checks": ["A threshold is the least energy that an electron has to bring for the parts at rest, with no barrier or resonance calculated, and a negative one means that the step gives out energy. Single points in PySCF, in a triple-zeta basis with diffuse functions (quadruple zeta for CCSD(T)), on ωB97X-D3(BJ) structures, with a shared spin–orbit shift and, unless the value is vertical, zero-point energy. A member may never have been made. Each ion has the lowest form that any start reached. Other isomers weren't searched for, and may lie lower. Thresholds of attachment aren't checked against measurements."], "members": [{"member": "e⁻ + W(CO)4(thf) → W(CO)3(thf)⁻ + CO", "ωB97M-V": 1.02, "PBE0-D3(BJ)": 1.11, "r²SCAN-D4": 1.11, "B2GP-PLYP-D3(BJ)": 1.06}, {"member": "e⁻ + Ru(CO)4(thf) → Ru(CO)3(thf)⁻ + CO", "ωB97M-V": 0.4, "PBE0-D3(BJ)": 0.38, "r²SCAN-D4": 0.3, "B2GP-PLYP-D3(BJ)": 0.15}], "agreement": {"margin": 0.05, "all methods": {"on_each_member's_sign": {"agree": 2, "disagree": 0}, "on_each_pair's_order": {"agree": 1, "disagree": 0}}, "PBE0-D3(BJ) against ωB97M-V": {"on_each_member's_sign": {"agree": 2, "disagree": 0}, "on_each_pair's_order": {"agree": 1, "disagree": 0}, "mean_difference": 0.035, "mean_absolute_difference_as_percent_of_the_mean_size": 7.7, "mean_absolute_difference_in_changes_between_members_as_percent_of_their_mean_size": 17.7}, "r²SCAN-D4 against ωB97M-V": {"on_each_member's_sign": {"agree": 2, "disagree": 0}, "on_each_pair's_order": {"agree": 1, "disagree": 0}, "mean_difference": -0.005, "mean_absolute_difference_as_percent_of_the_mean_size": 13.4, "mean_absolute_difference_in_changes_between_members_as_percent_of_their_mean_size": 30.6}, "B2GP-PLYP-D3(BJ) against ωB97M-V": {"on_each_member's_sign": {"agree": 2, "disagree": 0}, "on_each_pair's_order": {"agree": 1, "disagree": 0}, "mean_difference": -0.105, "mean_absolute_difference_as_percent_of_the_mean_size": 20.4, "mean_absolute_difference_in_changes_between_members_as_percent_of_their_mean_size": 46.8}}}]}